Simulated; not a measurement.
{"property": "migration barrier, by several methods", "host": "SiC", "host_structure": "3C", "defect": "interstitial Ar", "charge": 0, "unpaired_electrons": 0, "definition": "The highest point of the lowest path that was found on which the guest can travel without end in at least one direction, counted from the defect's lowest form (a form is a relaxed local minimum), at a fixed charge and spin. As for diffusion in equilibrium, the path needn't pass through that form, though a guest that starts there has to get out of it first. The guest may take a host atom's site while that atom stays beside it (within 3.3 Å for the lowest form, unless the path has a lower one, and about 4.7 Å on the way, or 0.3 Å more in the larger cell). It leaves out the energy to form the defect, and any trapping at others. That path is r²SCAN's, for travel in all three dimensions. Only this charge was tried. It needn't be the stable one at a given Fermi level.", "in_every_method": "The structures are r²SCAN's, in fixed supercells on the host's r²SCAN lattice, and the other methods' values are at those. A method shares the doubts of those that it builds on. There is no zero-point, thermal or spin–orbit term, and the two functionals have no added dispersion term. The values are for supercells with no spin polarisation, and a state with opposite moments on two parts of the defect can be lower.", "check_against_measurements": "Only the two functionals were set against measurements of anything like this defect. The search can miss a lower form or path, which no later method would mend, and a measured barrier can include trapping or be along a harder direction.", "methods": [{"method": "r²SCAN", "program": "dft", "how": "Plane-wave PAW DFT, on the host's r²SCAN lattice, with the supercell fixed and all atoms free. Forms were relaxed from many starts and joined by climbing-image elastic bands, in r²SCAN at 420 eV, in 128 sites with one mean-value k-point. The search then went on from its low forms and hops in 250 sites with one mean-value k-point. In all it took 76 relaxations and 76 bands in r²SCAN. r²SCAN's barrier is from single points on the deciding structures, at 520 eV with 2×2×2 k-points. Those runs were made earlier, and aren't among the times below.", "known_error": "It missed 10 loosely measured barriers of interstitials, most in nitrides, by 0.43 eV on average (at worst 1.15 too low).", "barrier_eV": 1.81}, {"method": "HSE06", "program": "dft", "how": "r²SCAN's value, plus the change from r²SCAN to HSE06 in self-consistent single points, in 128 sites at 520 eV with one mean-value k-point.", "known_error": "With its own structures it did about as well as r²SCAN on those.", "doubts": ["Some of these results are doubtful; see the notes after them."], "barrier_eV": 1.72, "notes_on_the_results": {"doubts": ["r²SCAN's value in the smaller cell, where this and the later corrections are taken, differs from the larger cell's by 0.23 eV."]}}, {"method": "RPA+ on r²SCAN's orbitals", "program": "dft", "how": "r²SCAN's value, plus the change from r²SCAN to exact exchange with random-phase correlation and a local short-range correction, evaluated once on r²SCAN's orbitals. That is for the whole cell of 128 sites at 500 eV, without the cores' correlation, at the one k-point (½, ½, 0).", "known_error": "It wasn't checked on this sort of defect, and was no nearer than r²SCAN to other guests' measured barriers. Another k-point moved its change by up to 0.24 eV in a test with a small gap, and by 0.03 or less in four others.", "barrier_eV": 1.62, "each_run_with_its_scf": ["23.6 minutes on 32 vCPUs, with 23 GiB", "22.5 minutes on 32 vCPUs, with 23 GiB"]}, {"method": "RPA+ on HSE06's orbitals", "program": "dft", "how": "HSE06's value, plus the change from HSE06 to exact exchange with random-phase correlation and a local short-range correction, evaluated once on HSE06's orbitals. That is for the whole cell of 128 sites at 500 eV, without the cores' correlation, at the one k-point (½, ½, 0).", "known_error": "It wasn't checked on this sort of defect, and was no nearer than r²SCAN to other guests' measured barriers. Other k-points moved its change by up to 0.05 eV in five hops in Si and Ge.", "barrier_eV": 1.64, "each_run_with_its_scf": ["30.3 minutes on 32 vCPUs, with 38 GiB", "28.0 minutes on 32 vCPUs, with 38 GiB"]}, {"method": "CCSD(T) embedded in RPA+", "program": "dft", "how": "The value in RPA+ on HSE06's orbitals, plus the change when coupled cluster with singles, doubles and perturbative triples replaces it for 48 electrons on and around 1 Ar, 5 C and 5 Si, in the same cell and at the same k-point. It keeps about 8 to 11 virtual natural orbitals for each occupied one, with an MP2 correction for more. The rest of the crystal stays in RPA+.", "known_error": "It wasn't checked on this sort of defect, and was no nearer than r²SCAN to other guests' measured barriers. A larger region or more virtual orbitals moved it by up to 0.03 eV in five simple closed-shell hops.", "doubts": ["Some of these results are doubtful; see the notes after them."], "barrier_eV": 1.67, "each_run_with_its_scf_and_rpa": ["51.5 minutes on 32 vCPUs, with 40 GiB", "55.3 minutes on 32 vCPUs, with 40 GiB"], "notes_on_the_results": {"doubts": ["The region's orbitals weren't clearly set apart from the rest in both structures, so the two regions may not be alike."]}}], "warnings_in_those_runs": {"correlation_precision": "With these settings, the correlated method runs partly below double precision."}, "structures": {"about": "r²SCAN's places in the smaller cell, in Å, of the atoms near the change, at the minimum and then at the saddle, where like atoms are paired by nearness. The saddle needn't lie beside the minimum, so the arrows needn't show a single hop, and an atom's periodic image may be nearer to the guest than the place that is shown. A star marks CCSD(T)'s region.", "unit_cell_ang": [[4.356, 0.0, 0.0], [0.0, 4.356, 0.0], [0.0, 0.0, 4.356]], "supercell_ang": [[0.0, 8.713, 8.713], [8.713, 0.0, 8.713], [8.713, 8.713, 0.0]], "atoms": ["Ar* 0.00 0.00 0.00 → -0.37 0.91 0.33", "C* -1.17 -1.17 0.53 → -1.01 -1.15 0.31", "Si* 0.96 0.95 -1.62 → 0.71 0.56 -1.33", "Si* -2.03 0.31 1.39 → -2.04 0.16 1.33", "Si* 0.38 2.56 1.20 → 0.43 2.65 1.27", "C* 1.60 1.59 0.11 → 1.73 1.56 0.04", "C* -0.75 1.41 2.28 → -0.78 1.47 2.46", "Si* 0.31 -2.03 1.39 → 0.31 -1.90 1.22", "Si* -1.80 2.52 -0.97 → -1.83 2.54 -0.97", "C* -0.73 1.52 -2.14 → -0.69 1.49 -2.16", "C* -2.89 1.41 0.14 → -2.95 1.40 0.14", "C 1.53 -0.73 -2.14 → 1.52 -0.79 -2.13", "C -0.72 3.62 0.11 → -0.72 3.64 0.13", "C 1.41 -0.75 2.28 → 1.42 -0.71 2.25", "Si 2.56 0.37 1.20 → 2.58 0.36 1.19", "Si -1.94 -1.94 -0.98 → -1.89 -1.91 -0.97", "Si 0.34 0.34 3.39 → 0.34 0.36 3.41", "C 1.41 -2.90 0.13 → 1.45 -2.93 0.12", "Si 2.52 -1.80 -0.97 → 2.55 -1.85 -0.95"]}, "run_times": ["r²SCAN single point, in the DFT code, 3 runs (129 atoms): 7 to 11 s each on 16 vCPUs (AMD EPYC).", "HSE06 single point, in the DFT code, 2 runs (129 atoms): 32 to 44 s each on 16 vCPUs (AMD EPYC).", "RPA+ single point on r²SCAN's orbitals, in the DFT code, 2 runs (129 atoms): 1,351 to 1,415 s each on 32 vCPUs (AMD EPYC).", "RPA+ single point on HSE06's orbitals, in the DFT code, 2 runs (129 atoms): 1,684 to 1,822 s each on 32 vCPUs (AMD EPYC).", "CCSD(T) within RPA+ single point on HSE06's orbitals, in the DFT code, 2 runs (129 atoms): 3,091 to 3,320 s each on 32 vCPUs (AMD EPYC)."]}